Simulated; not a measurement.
{"formula": "Ba2Te3", "space_group": "P-1", "property": "orbital make-up of the electronic states", "method": {"name": "r²SCAN+rVV10, with Löwdin's projections of the states", "program": "our DFT code", "known_error": "In our tests on 61 crystals, our DFT code and VASP agreed within 0.05 eV on a centre and 1 point on a share nine times in ten, but another choice of orbitals often changes a share by 10 to 60% of itself, and typically moves a centre by 0.1 eV, or by 0.3 for an early metal's d and 0.7 for a metal's p."}, "notes": ["Our DFT code projects the states on free atoms' orbitals, made orthogonal by Löwdin's method, and our own script averages over energy, so counts and shares are approximate.", "A shell's centre is the mean energy of the middle 80% of its filled states, over all its element's atoms, and its marks are the means around their 10% and 90% points. Its count includes its share of the bonds, so a formally empty shell has one too.", "Energies are from the valence-band top, and states are counted down to −17 eV. A shell may have gaps between its marks, so its centre is a mean and needn't be a level. Weight in a distant band can pull a mark far out, and the centre too.", "The shares of the highest filled and the lowest empty state are means over any states that are degenerate with them. Those within 0.3 eV can differ, since a flatter band nearby can outweigh that state.", "The rest of the states lies in shells that aren't named, such as most elements' outer s, or in no orbital, as between the atoms. Most metals' empty p shells aren't projected on, so their neighbours' counts and shares take in part of that weight.", "The empty d shell of Ba is projected on for the shares, and not for the counts.", "The d shell of Ba is wide enough to take in part of the neighbours' states, so its weight in the filled states can be too high.", "These states are calculated without spin–orbit coupling, which would split Ba 5p and Te 5p.", "The remaining notes are on the crystal's structure and ground state.", "Without spin–orbit coupling, a narrow gap in r²SCAN+rVV10 of a compound of Sb, Te, Hg or Tl can be too wide as well as too narrow."], "structure": {"cell": {"a": 5.289, "b": 5.881, "c": 7.133, "alpha": 84.03, "beta": 78.66, "gamma": 73.53}, "sites": [["Ba", "2i", 0.3325, 0.2874, 0.2334], ["Te", "1a", 0, 0, 0], ["Te", "2i", 0.3014, 0.3077, 0.7226]], "relaxed_in": "r²SCAN+rVV10", "starting_structure": "a calculated one from the Alexandria database"}, "values": {"filled_shells": {"Ba 5p": {"electrons_per_atom": 6.0, "centre_eV": -13.22, "lower_mark_eV": -13.4, "upper_mark_eV": -12.7}, "Te 5s": {"electrons_per_atom": 1.9, "centre_eV": -10.17, "lower_mark_eV": -11.6, "upper_mark_eV": -8.8}, "Te 5p": {"electrons_per_atom": 5.0, "centre_eV": -1.76, "lower_mark_eV": -3.6, "upper_mark_eV": -0.6}}, "shares_within_0.3_eV_of_the_valence_band_top_percent": {"Te 5p": 89, "Ba 5d": 9, "the rest": 2}, "shares_within_0.3_eV_of_the_conduction_band_bottom_percent": {"Te 5p": 64, "Ba 5d": 27, "Te 5s": 4, "the rest": 5}, "shares_of_the_highest_filled_state_percent": {"Te 5p": 92, "Ba 5d": 6, "the rest": 2}, "shares_of_the_lowest_empty_state_percent": {"Te 5p": 63, "Ba 5d": 30, "Te 5s": 3, "the rest": 4}}, "ground_state": {"method": "r²SCAN+rVV10", "program": "our DFT code", "energy_above_hull_meV_per_atom": 72, "magnetic_order": "none"}, "notes_on_the_results": {"notes": ["The highest energy at which Ba 5p holds most of the states is −13.04 eV, and the next band begins 1.55 eV above that."]}, "run_times": {"this_property": ["Our DFT code, r²SCAN+rVV10 single point with density of states, 2 runs (5 atoms, 100 k-points, 880-point k-mesh for the density of states): 27 s each on 16 vCPUs (AMD EPYC).", "Of these, the runs added for the analysis of the shells (methods run: r²SCAN+rVV10) used 7.2 vCPU-minutes.", "Of these, the runs added for the analysis of the band edges (methods run: r²SCAN+rVV10) used 7.2 vCPU-minutes.", "A calculation may also rest on runs that weren't added for it."]}}